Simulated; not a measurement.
{"formula": "LaB6", "space_group": "Pm-3m", "property": "the elastic constants, and the bulk, shear and Young's moduli", "method": {"name": "small strains, starting from the crystal as relaxed in RPBE", "program": "our DFT code", "run_in": "RPBE", "as_run": ["Our DFT code strained the relaxed crystal, in RPBE."], "in_general": "The cell is strained slightly along each independent direction, its atoms are relaxed, and the elastic constants are read from the stresses, in the ground state's own method and magnetic order. The moduli are Hill's means for a dense polycrystal at 0 K. They say how a perfect crystal gives at first, and nothing of when it yields or breaks. Our DFT code, VASP or ABINIT gives the forces and stresses, and our own scripts fit the constants to them. Outside our DFT code they also relax the atoms, and they correct VASP's stress for its cutoff."}, "notes": ["Our DFT code strained the relaxed crystal, in RPBE."], "values": {"bulk_modulus_in_GPa": 167, "shear_modulus_in_GPa": 124, "Young's_modulus_in_GPa": 298}, "structure": {"cell": {"a": 4.181}, "sites": [["La", "1a", 0, 0, 0], ["B", "6f", 0.1998, 0.5, 0.5]], "relaxed_in": "RPBE", "starting_structure": "a measured one from the Crystallography Open Database"}, "notes_on_the_results": {"notes": ["Elastic constants in GPa (atoms relaxed under strains of about 2%): C₁₁ = 454, C₁₂ = 23.4, C₄₄ = 84.0.", "A polycrystal, by Hill's mean: bulk modulus 167 GPa, shear modulus 124 GPa, Young's modulus 298 GPa, Poisson's ratio 0.20."]}, "run_times": {"this_calculation": ["Our DFT code, RPBE relaxation in a fixed cell for the elastic constants, 2 runs (7 atoms, 16×16×16 k-mesh, 5 steps): 12 to 25 s each on 16 vCPUs."]}}